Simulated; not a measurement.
{"material": "amorphous Be₁O₀.₆₁N₀.₂₆ on 4H-SiC", "family": "amorphous insulators on GaN and silicon carbide", "design": {"channel": "4H-SiC", "host": "Be", "guest": null, "share": 0.5, "nitrogen": 0.3}, "what": "one periodic stack of amorphous Be₁O₀.₆₁N₀.₂₆ and 4H-SiC(0001), with two interfaces", "formula": "Be81C120H24N24O57Si120", "method": "Quenched from the melt with the learned potential PET-MAD, and partly relaxed in r²SCAN with the channel's inner planes held. The barriers use this stack's line-up, HSE06 edges for the channel, and dielectric-dependent PBE0 edges for the vibrating glass. The channel is two mirrored halves, whose backs are capped with hydrogen and face each other across a gap.", "check_against_measurements": {"summary": "Barriers for holes were compared with 18 photoemission values from three groups, mostly of simple oxides on GaN. A change of insulator within one group's values was 0.63 eV off, against 1.03 eV for predicting no change, but among the metal oxides alone it was hardly better than predicting no change. Barriers for electrons failed the same check (1.6 eV off, no better than no change), and oxynitrides, the interface's own dipole and the other properties are unchecked.", "properties": {"barrier for holes": {"bar": "missed, with an error in a change of 0.63 eV, where 0.5 was allowed and predicting no change gives 1.03", "least_change_taken_as_resolved": "0.65 eV"}}, "failed": {"barrier for electrons": "an error in a change of 1.63 eV, against a bar of 0.50 and 1.60 for predicting no change"}}, "known_limit": "Against 12 measured cases on GaN and SiC, ten of this method's conduction edges were within about 0.8 eV, as often high as low. MgO's was about 3 eV too low, and that of an oxide of Al and Ti 1.5 eV too high. So a change in the barrier for electrons between insulators was no better than predicting none.", "caveats": ["By our own rule, a cell is partly crystallised if its cations' strongest Bragg peak is over half a perfect crystal's. Glassy ones have 0.15 to 0.4 of it, and some lie between.", "The hybrid's gaps of these glasses can miss those of real films by about 2 eV either way. Silica's is 9.9 eV against a measured 8.9 (Afanas'ev and Stesmans, 2000), and MgO's barriers on GaN are 2.3 eV for holes and 0.1 for electrons, against a measured 1.2 and 2.8 (Supardan and colleagues, 2019)."], "quench_ps": 14.7, "partly_crystallised": false, "strongest_bragg_peak_of_the_cations": 0.233, "barriers_ev": {"electrons": 1.422, "holes": 2.026}, "r2scan_gap_at_one_k_point_ev": 2.978, "largest_force_left_ev_angstrom": 0.069, "structure_from_learned_potential": {"lattice_angstrom": [[9.228, 5.328, 0.0], [-9.228, 5.328, 0.0], [0.0, 0.0, 43.441]], "sites_fractional": [["Si", 0.0023, 0.4998, 0.6305], ["Si", 0.1605, 0.8315, 0.6297], ["Si", 0.0023, 0.0046, 0.6306], ["Si", 0.1709, 0.3411, 0.6318], ["Si", 0.3325, 0.675, 0.6306], ["Si", 0.3315, 0.1669, 0.6317], ["Si", 0.4982, 0.5094, 0.6295], ["Si", 0.6723, 0.8366, 0.6311], ["Si", 0.4953, 0.001, 0.633], ["Si", 0.6616, 0.3419, 0.6322], ["Si", 0.8337, 0.6688, 0.6281], ["Si", 0.8288, 0.1637, 0.6328], ["C", 0.1643, 0.6679, 0.6153], ["C", 0.3303, 0.9994, 0.6168], ["C", 0.1683, 0.172, 0.6168], ["C", 0.3323, 0.5068, 0.6156], ["C", 0.5042, 0.8389, 0.6174], ["C", 0.4962, 0.3377, 0.6168], ["C", 0.6675, 0.6694, 0.6152], ["C", 0.8342, 0.0024, 0.6161], ["C", 0.6631, 0.1718, 0.6187], ["C", 0.8334, 0.5002, 0.617], ["C", 0.9984, 0.8361, 0.6151], ["C", 0.9982, 0.3314, 0.6177], ["Si", 0.1664, 0.6668, 0.5725], ["Si", 0.333, 0.9998, 0.5732], ["Si", 0.167, 0.1679, 0.5733], ["Si", 0.3329, 0.5009, 0.5727], ["Si", 0.5012, 0.8347, 0.5735], ["Si", 0.499, 0.3337, 0.5731], ["Si", 0.6666, 0.6675, 0.5722], ["Si", 0.8333, 0.0004, 0.573], ["Si", 0.6658, 0.1676, 0.574], ["Si", 0.8332, 0.4993, 0.5729], ["Si", 0.9999, 0.8341, 0.5723], ["Si", 0.9996, 0.3324, 0.5735], ["C", 0.1667, 0.5, 0.5585], ["C", 0.3333, 0.8333, 0.5585], ["C", 0.1667, 1.0, 0.5585], ["C", 0.3333, 0.3333, 0.5585], ["C", 0.5, 0.6667, 0.5585], ["C", 0.5, 0.1667, 0.5585], ["C", 0.6667, 0.5, 0.5585], ["C", 0.8333, 0.8333, 0.5585], ["C", 0.6667, 1.0, 0.5585], ["C", 0.8333, 0.3333, 0.5585], ["C", 0.0, 0.6667, 0.5585], ["C", 0.0, 0.1667, 0.5585], ["Si", 0.1667, 0.5, 0.5149], ["Si", 0.3333, 0.8333, 0.5149], ["Si", 0.1667, 1.0, 0.5149], ["Si", 0.3333, 0.3333, 0.5149], ["Si", 0.5, 0.6667, 0.5149], ["Si", 0.5, 0.1667, 0.5149], ["Si", 0.6667, 0.5, 0.5149], ["Si", 0.8333, 0.8333, 0.5149], ["Si", 0.6667, 1.0, 0.5149], ["Si", 0.8333, 0.3333, 0.5149], ["Si", 0.0, 0.6667, 0.5149], ["Si", 0.0, 0.1667, 0.5149], ["C", 0.1667, 0.6667, 0.5004], ["C", 0.3333, 0.0, 0.5004], ["C", 0.1667, 0.1667, 0.5004], ["C", 0.3333, 0.5, 0.5004], ["C", 0.5, 0.8333, 0.5004], ["C", 0.5, 0.3333, 0.5004], ["C", 0.6667, 0.6667, 0.5004], ["C", 0.8333, 0.0, 0.5004], ["C", 0.6667, 0.1667, 0.5004], ["C", 0.8333, 0.5, 0.5004], ["C", 0.0, 0.8333, 0.5004], ["C", 0.0, 0.3333, 0.5004], ["Si", 0.1667, 0.6667, 0.4569], ["Si", 0.3333, 0.0, 0.4569], ["Si", 0.1667, 0.1667, 0.4569], ["Si", 0.3333, 0.5, 0.4569], ["Si", 0.5, 0.8333, 0.4569], ["Si", 0.5, 0.3333, 0.4569], ["Si", 0.6667, 0.6667, 0.4569], ["Si", 0.8333, 0.0, 0.4569], ["Si", 0.6667, 0.1667, 0.4569], ["Si", 0.8333, 0.5, 0.4569], ["Si", 0.0, 0.8333, 0.4569], ["Si", 0.0, 0.3333, 0.4569], ["C", 1.0, 0.5, 0.4426], ["C", 0.1667, 0.8333, 0.4426], ["C", 0.0, 0.0, 0.4426], ["C", 0.1667, 0.3333, 0.4426], ["C", 0.3333, 0.6667, 0.4426], ["C", 0.3333, 0.1667, 0.4426], ["C", 0.5, 0.5, 0.4426], ["C", 0.6667, 0.8333, 0.4426], ["C", 0.5, 1.0, 0.4426], ["C", 0.6667, 0.3333, 0.4426], ["C", 0.8333, 0.6667, 0.4426], ["C", 0.8333, 0.1667, 0.4426], ["Si", 1.0, 0.5, 0.399], ["Si", 0.1667, 0.8333, 0.399], ["Si", 0.0, 0.0, 0.399], ["Si", 0.1667, 0.3333, 0.399], ["Si", 0.3333, 0.6667, 0.399], ["Si", 0.3333, 0.1667, 0.399], ["Si", 0.5, 0.5, 0.399], ["Si", 0.6667, 0.8333, 0.399], ["Si", 0.5, 1.0, 0.399], ["Si", 0.6667, 0.3333, 0.399], ["Si", 0.8333, 0.6667, 0.399], ["Si", 0.8333, 0.1667, 0.399], ["C", 0.1667, 0.6667, 0.3845], ["C", 0.3333, 0.0, 0.3845], ["C", 0.1667, 0.1667, 0.3845], ["C", 0.3333, 0.5, 0.3845], ["C", 0.5, 0.8333, 0.3845], ["C", 0.5, 0.3333, 0.3845], ["C", 0.6667, 0.6667, 0.3845], ["C", 0.8333, 0.0, 0.3845], ["C", 0.6667, 0.1667, 0.3845], ["C", 0.8333, 0.5, 0.3845], ["C", 0.0, 0.8333, 0.3845], ["C", 0.0, 0.3333, 0.3845], ["H", 0.1667, 0.6667, 0.3598], ["H", 0.3333, 0.0, 0.3598], ["H", 0.1667, 0.1667, 0.3598], ["H", 0.3333, 0.5, 0.3598], ["H", 0.5, 0.8333, 0.3598], ["H", 0.5, 0.3333, 0.3598], ["H", 0.6667, 0.6667, 0.3598], ["H", 0.8333, 0.0, 0.3598], ["H", 0.6667, 0.1667, 0.3598], ["H", 0.8333, 0.5, 0.3598], ["H", 0.0, 0.8333, 0.3598], ["H", 0.0, 0.3333, 0.3598], ["Si", 0.0078, 0.5024, 0.9975], ["Si", 0.1712, 0.8402, 0.0007], ["Si", 0.995, 0.9988, 0.9999], ["Si", 0.1635, 0.3278, 0.9991], ["Si", 0.3385, 0.6751, 0.9992], ["Si", 0.3316, 0.1686, 0.0021], ["Si", 0.4986, 0.5041, 0.9998], ["Si", 0.6667, 0.833, 0.998], ["Si", 0.501, 0.0019, 0.0008], ["Si", 0.6604, 0.3336, 0.0004], ["Si", 0.8394, 0.669, 0.9999], ["Si", 0.8263, 0.1703, 0.9989], ["C", 0.1681, 0.6707, 0.0134], ["C", 0.3345, 0.0032, 0.0156], ["C", 0.1635, 0.1648, 0.0149], ["C", 0.3291, 0.5003, 0.0136], ["C", 0.5039, 0.8364, 0.015], ["C", 0.4973, 0.3368, 0.0151], ["C", 0.6701, 0.6681, 0.0139], ["C", 0.8307, 0.0034, 0.0134], ["C", 0.6649, 0.1706, 0.0154], ["C", 0.8357, 0.4993, 0.0123], ["C", 0.0016, 0.8354, 0.0148], ["C", 0.9994, 0.3334, 0.0129], ["Si", 0.1669, 0.6672, 0.0575], ["Si", 0.3335, 0.0002, 0.0586], ["Si", 0.166, 0.1665, 0.0582], ["Si", 0.3324, 0.4999, 0.0574], ["Si", 0.5011, 0.8338, 0.0578], ["Si", 0.4996, 0.334, 0.0583], ["Si", 0.6674, 0.6672, 0.0576], ["Si", 0.8323, 0.0007, 0.0573], ["Si", 0.6665, 0.1671, 0.0582], ["Si", 0.834, 0.4998, 0.0572], ["Si", 0.0002, 0.8337, 0.0581], ["Si", 0.9999, 0.3334, 0.0573], ["C", 0.1667, 0.5, 0.0723], ["C", 0.3333, 0.8333, 0.0723], ["C", 0.1667, 1.0, 0.0723], ["C", 0.3333, 0.3333, 0.0723], ["C", 0.5, 0.6667, 0.0723], ["C", 0.5, 0.1667, 0.0723], ["C", 0.6667, 0.5, 0.0723], ["C", 0.8333, 0.8333, 0.0723], ["C", 0.6667, 1.0, 0.0723], ["C", 0.8333, 0.3333, 0.0723], ["C", 0.0, 0.6667, 0.0723], ["C", 0.0, 0.1667, 0.0723], ["Si", 0.1667, 0.5, 0.1159], ["Si", 0.3333, 0.8333, 0.1159], ["Si", 0.1667, 1.0, 0.1159], ["Si", 0.3333, 0.3333, 0.1159], ["Si", 0.5, 0.6667, 0.1159], ["Si", 0.5, 0.1667, 0.1159], ["Si", 0.6667, 0.5, 0.1159], ["Si", 0.8333, 0.8333, 0.1159], ["Si", 0.6667, 1.0, 0.1159], ["Si", 0.8333, 0.3333, 0.1159], ["Si", 0.0, 0.6667, 0.1159], ["Si", 0.0, 0.1667, 0.1159], ["C", 0.1667, 0.6667, 0.1304], ["C", 0.3333, 0.0, 0.1304], ["C", 0.1667, 0.1667, 0.1304], ["C", 0.3333, 0.5, 0.1304], ["C", 0.5, 0.8333, 0.1304], ["C", 0.5, 0.3333, 0.1304], ["C", 0.6667, 0.6667, 0.1304], ["C", 0.8333, 0.0, 0.1304], ["C", 0.6667, 0.1667, 0.1304], ["C", 0.8333, 0.5, 0.1304], ["C", 0.0, 0.8333, 0.1304], ["C", 0.0, 0.3333, 0.1304], ["Si", 0.1667, 0.6667, 0.1739], ["Si", 0.3333, 0.0, 0.1739], ["Si", 0.1667, 0.1667, 0.1739], ["Si", 0.3333, 0.5, 0.1739], ["Si", 0.5, 0.8333, 0.1739], ["Si", 0.5, 0.3333, 0.1739], ["Si", 0.6667, 0.6667, 0.1739], ["Si", 0.8333, 0.0, 0.1739], ["Si", 0.6667, 0.1667, 0.1739], ["Si", 0.8333, 0.5, 0.1739], ["Si", 0.0, 0.8333, 0.1739], ["Si", 0.0, 0.3333, 0.1739], ["C", 1.0, 0.5, 0.1882], ["C", 0.1667, 0.8333, 0.1882], ["C", 0.0, 0.0, 0.1882], ["C", 0.1667, 0.3333, 0.1882], ["C", 0.3333, 0.6667, 0.1882], ["C", 0.3333, 0.1667, 0.1882], ["C", 0.5, 0.5, 0.1882], ["C", 0.6667, 0.8333, 0.1882], ["C", 0.5, 1.0, 0.1882], ["C", 0.6667, 0.3333, 0.1882], ["C", 0.8333, 0.6667, 0.1882], ["C", 0.8333, 0.1667, 0.1882], ["Si", 1.0, 0.5, 0.2318], ["Si", 0.1667, 0.8333, 0.2318], ["Si", 0.0, 0.0, 0.2318], ["Si", 0.1667, 0.3333, 0.2318], ["Si", 0.3333, 0.6667, 0.2318], ["Si", 0.3333, 0.1667, 0.2318], ["Si", 0.5, 0.5, 0.2318], ["Si", 0.6667, 0.8333, 0.2318], ["Si", 0.5, 1.0, 0.2318], ["Si", 0.6667, 0.3333, 0.2318], ["Si", 0.8333, 0.6667, 0.2318], ["Si", 0.8333, 0.1667, 0.2318], ["C", 0.1667, 0.6667, 0.2464], ["C", 0.3333, 0.0, 0.2464], ["C", 0.1667, 0.1667, 0.2464], ["C", 0.3333, 0.5, 0.2464], ["C", 0.5, 0.8333, 0.2464], ["C", 0.5, 0.3333, 0.2464], ["C", 0.6667, 0.6667, 0.2464], ["C", 0.8333, 0.0, 0.2464], ["C", 0.6667, 0.1667, 0.2464], ["C", 0.8333, 0.5, 0.2464], ["C", 0.0, 0.8333, 0.2464], ["C", 0.0, 0.3333, 0.2464], ["H", 0.1667, 0.6667, 0.271], ["H", 0.3333, 0.0, 0.271], ["H", 0.1667, 0.1667, 0.271], ["H", 0.3333, 0.5, 0.271], ["H", 0.5, 0.8333, 0.271], ["H", 0.5, 0.3333, 0.271], ["H", 0.6667, 0.6667, 0.271], ["H", 0.8333, 0.0, 0.271], ["H", 0.6667, 0.1667, 0.271], ["H", 0.8333, 0.5, 0.271], ["H", 0.0, 0.8333, 0.271], ["H", 0.0, 0.3333, 0.271], ["O", 0.7922, 0.4586, 0.8125], ["Be", 0.1371, 0.368, 0.9302], ["Be", 0.6816, 0.2028, 0.8708], ["Be", 0.0199, 0.1583, 0.7322], ["O", 0.0211, 0.5094, 0.6683], ["Be", 0.3636, 0.6501, 0.7348], ["O", 0.5144, 0.0675, 0.862], ["Be", 0.6566, 0.3596, 0.8324], ["O", 0.8746, 0.6856, 0.9616], ["Be", 0.0326, 0.0754, 0.8402], ["Be", 0.4807, 0.309, 0.6852], ["O", 0.9392, 0.6576, 0.8666], ["O", 0.02, 0.1231, 0.7681], ["Be", 0.9828, 0.7967, 0.8482], ["O", 0.8446, 0.4598, 0.7129], ["Be", 0.8117, 0.5937, 0.9308], ["O", 0.033, 0.9487, 0.8607], ["N", 0.3336, 0.1631, 0.6716], ["O", 0.2004, 0.3704, 0.6691], ["Be", 0.9595, 0.4342, 0.9293], ["O", 0.5159, 0.9045, 0.8168], ["Be", 0.1721, 0.8639, 0.8044], ["O", 0.8295, 0.6698, 0.6667], ["Be", 0.1735, 0.3627, 0.7078], ["O", 0.3189, 0.5118, 0.716], ["O", 0.9263, 0.2848, 0.7914], ["O", 0.4333, 0.8157, 0.7246], ["Be", 0.9393, 0.58, 0.8304], ["O", 0.4768, 0.346, 0.7193], ["Be", 0.3309, 0.1732, 0.9101], ["Be", 0.8403, 0.0869, 0.8456], ["N", 0.0043, 0.3191, 0.723], ["O", 0.698, 0.9382, 0.86], ["Be", 0.3984, 0.932, 0.7384], ["O", 0.7601, 0.18, 0.8404], ["Be", 0.0297, 0.3412, 0.8713], ["Be", 0.7685, 0.5274, 0.691], ["N", 0.6632, 0.1817, 0.91], ["Be", 0.1706, 0.1818, 0.7838], ["O", 0.2451, 0.7682, 0.7974], ["O", 0.7972, 0.1798, 0.9614], ["Be", 0.4991, 0.0251, 0.9012], ["Be", 0.4303, 0.5464, 0.784], ["Be", 0.2175, 0.6368, 0.7786], ["O", 0.8808, 0.6194, 0.7599], ["Be", 0.2547, 0.3588, 0.8326], ["O", 0.6938, 0.1691, 0.7185], ["O", 0.3258, 0.164, 0.963], ["N", 0.2768, 0.5089, 0.9178], ["N", 0.3583, 0.6916, 0.9606], ["N", 0.6703, 0.8254, 0.9583], ["O", 0.0662, 0.5316, 0.7668], ["Be", 0.2371, 0.6269, 0.9337], ["Be", 0.8716, 0.4855, 0.8749], ["N", 0.4831, 0.9953, 0.6734], ["Be", 0.6355, 0.1683, 0.949], ["Be", 0.6636, 0.669, 0.6816], ["O", 0.1171, 0.6654, 0.7168], ["Be", 0.1682, 0.1238, 0.6852], ["Be", 0.7799, 0.94, 0.7493], ["Be", 0.4244, 0.8288, 0.6886], ["O", 0.2833, 0.0035, 0.8235], ["Be", 0.3529, 0.7973, 0.8237], ["O", 0.66, 0.7087, 0.8226], ["Be", 0.3445, 0.7634, 0.8884], ["O", 0.1773, 0.2066, 0.7168], ["O", 0.6673, 0.3075, 0.7611], ["O", 0.0344, 0.5038, 0.9599], ["N", 0.883, 0.0062, 0.8167], ["Be", 0.9955, 0.5867, 0.7425], ["O", 0.2023, 0.4245, 0.8592], ["Be", 0.4878, 0.3989, 0.8003], ["Be", 0.6869, 0.6885, 0.7872], ["O", 0.1819, 0.1929, 0.8206], ["Be", 0.9693, 0.1522, 0.8996], ["Be", 0.4944, 0.8523, 0.9448], ["O", 0.4876, 0.5513, 0.874], ["N", 0.3221, 0.6796, 0.6698], ["N", 0.4817, 0.325, 0.9097], ["Be", 0.2264, 0.0155, 0.754], ["Be", 0.8126, 0.1787, 0.9239], ["Be", 0.3275, 0.2483, 0.7349], ["Be", 0.1566, 0.6639, 0.6815], ["O", 0.1339, 0.8093, 0.6676], ["O", 0.9952, 0.7413, 0.8155], ["O", 0.0445, 0.8356, 0.914], ["Be", 0.0106, 0.8476, 0.9504], ["N", 0.2833, 0.9703, 0.7235], ["Be", 0.6342, 0.6623, 0.9457], ["Be", 0.744, 0.476, 0.7776], ["Be", 0.6138, 0.3023, 0.901], ["N", 0.8115, 0.8184, 0.7657], ["N", 0.9824, 0.309, 0.911], ["Be", 0.7199, 0.3234, 0.7273], ["Be", 0.4353, 0.1001, 0.836], ["O", 0.6992, 0.3664, 0.8679], ["Be", 0.3594, 0.0321, 0.952], ["Be", 0.9732, 0.4354, 0.7012], ["Be", 0.0244, 0.6857, 0.8988], ["O", 0.1794, 0.8692, 0.962], ["Be", 0.5527, 0.4956, 0.8987], ["O", 0.632, 0.3202, 0.9623], ["O", 0.9801, 0.8109, 0.7156], ["Be", 0.4986, 0.2014, 0.7772], ["Be", 0.1645, 0.5504, 0.8514], ["Be", 0.8813, 0.3351, 0.8218], ["N", 0.496, 0.0097, 0.9617], ["N", 0.5019, 0.2561, 0.8154], ["Be", 0.0766, 0.9743, 0.8944], ["Be", 0.7397, 0.8671, 0.832], ["O", 0.1936, 0.719, 0.9092], ["Be", 0.574, 0.4938, 0.7359], ["Be", 0.002, 0.371, 0.7612], ["Be", 0.2046, 0.8612, 0.9237], ["N", 0.9919, 0.9896, 0.9601], ["Be", 0.9404, 0.9584, 0.7848], ["N", 0.4976, 0.5057, 0.9603], ["O", 0.6926, 0.6136, 0.9169], ["O", 0.5037, 0.5415, 0.6675], ["N", 0.0064, 0.9983, 0.6701], ["Be", 0.8833, 0.1231, 0.7899], ["N", 0.9869, 0.4585, 0.8494], ["Be", 0.5013, 0.3561, 0.947], ["O", 0.8585, 0.029, 0.7195], ["Be", 0.1415, 0.1396, 0.9483], ["O", 0.0983, 0.9125, 0.7759], ["Be", 0.6489, 0.0935, 0.6854], ["N", 0.8071, 0.1295, 0.6713], ["O", 0.3557, 0.6243, 0.7703], ["Be", 0.8272, 0.949, 0.9454], ["O", 0.8968, 0.5249, 0.9131], ["Be", 0.6602, 0.923, 0.8954], ["Be", 0.9542, 0.7604, 0.7808], ["N", 0.5842, 0.5214, 0.773], ["O", 0.4967, 0.0411, 0.766], ["Be", 0.8546, 0.178, 0.7078], ["O", 0.295, 0.7086, 0.8542], ["O", 0.3379, 0.0214, 0.9146], ["O", 0.6956, 0.6091, 0.7135], ["N", 0.4955, 0.8677, 0.9059], ["Be", 0.9836, 0.8335, 0.6808], ["Be", 0.131, 0.8203, 0.7164], ["O", 0.7206, 0.032, 0.7692], ["Be", 0.5187, 0.584, 0.8392], ["O", 0.697, 0.8284, 0.6697], ["Be", 0.3447, 0.5377, 0.6806], ["Be", 0.3563, 0.0336, 0.6894], ["Be", 0.3145, 0.155, 0.8101], ["Be", 0.6607, 0.1364, 0.7538], ["Be", 0.3291, 0.4958, 0.8847], ["Be", 0.8403, 0.7253, 0.7361], ["O", 0.8199, 0.0233, 0.9139], ["O", 0.645, 0.3722, 0.6705], ["O", 0.9863, 0.1695, 0.8641], ["O", 0.152, 0.2919, 0.9609], ["Be", 0.5663, 0.9659, 0.7855], ["N", 0.3975, 0.466, 0.816], ["Be", 0.3829, 0.5591, 0.9469], ["N", 0.3149, 0.183, 0.7695], ["Be", 0.6034, 0.003, 0.8439], ["Be", 0.8475, 0.9913, 0.6824], ["O", 0.1572, 0.1289, 0.9109]]}, "structure_after_r2scan": {"lattice_angstrom": [[9.228, 5.328, 0.0], [-9.228, 5.328, 0.0], [0.0, 0.0, 43.441]], "sites_fractional": [["Si", 0.0024, 0.4969, 0.6306], ["Si", 0.1607, 0.8284, 0.6298], ["Si", 0.0025, 0.0013, 0.6306], ["Si", 0.1706, 0.3376, 0.6317], ["Si", 0.3324, 0.6712, 0.6307], ["Si", 0.332, 0.1641, 0.6315], ["Si", 0.4983, 0.5055, 0.6294], ["Si", 0.6719, 0.8329, 0.6312], ["Si", 0.496, 0.9978, 0.6327], ["Si", 0.6617, 0.3386, 0.6318], ["Si", 0.8335, 0.6654, 0.6282], ["Si", 0.8296, 0.1607, 0.6329], ["C", 0.1643, 0.6652, 0.6154], ["C", 0.3303, 0.9965, 0.6168], ["C", 0.1684, 0.1694, 0.6168], ["C", 0.3325, 0.5036, 0.6157], ["C", 0.5042, 0.8356, 0.6174], ["C", 0.4966, 0.335, 0.6166], ["C", 0.6674, 0.6664, 0.6153], ["C", 0.834, 0.9993, 0.6161], ["C", 0.6639, 0.1692, 0.6187], ["C", 0.8339, 0.4977, 0.617], ["C", 0.9986, 0.8329, 0.6153], ["C", 0.9985, 0.3291, 0.6177], ["Si", 0.1663, 0.6663, 0.5725], ["Si", 0.3328, 0.9991, 0.5732], ["Si", 0.167, 0.1674, 0.5732], ["Si", 0.3329, 0.5004, 0.5727], ["Si", 0.5012, 0.834, 0.5734], ["Si", 0.4989, 0.3332, 0.573], ["Si", 0.6666, 0.667, 0.5723], ["Si", 0.8333, 0.9998, 0.573], ["Si", 0.666, 0.1672, 0.574], ["Si", 0.8334, 0.4989, 0.5729], ["Si", 0.9998, 0.8335, 0.5723], ["Si", 0.9996, 0.3319, 0.5735], ["C", 0.1667, 0.5, 0.5585], ["C", 0.3333, 0.8333, 0.5585], ["C", 0.1667, 1.0, 0.5585], ["C", 0.3333, 0.3333, 0.5585], ["C", 0.5, 0.6667, 0.5585], ["C", 0.5, 0.1667, 0.5585], ["C", 0.6667, 0.5, 0.5585], ["C", 0.8333, 0.8333, 0.5585], ["C", 0.6667, 1.0, 0.5585], ["C", 0.8333, 0.3333, 0.5585], ["C", 0.0, 0.6667, 0.5585], ["C", 0.0, 0.1667, 0.5585], ["Si", 0.1667, 0.5, 0.5149], ["Si", 0.3333, 0.8333, 0.5149], ["Si", 0.1667, 1.0, 0.5149], ["Si", 0.3333, 0.3333, 0.5149], ["Si", 0.5, 0.6667, 0.5149], ["Si", 0.5, 0.1667, 0.5149], ["Si", 0.6667, 0.5, 0.5149], ["Si", 0.8333, 0.8333, 0.5149], ["Si", 0.6667, 1.0, 0.5149], ["Si", 0.8333, 0.3333, 0.5149], ["Si", 0.0, 0.6667, 0.5149], ["Si", 0.0, 0.1667, 0.5149], ["C", 0.1667, 0.6667, 0.5004], ["C", 0.3333, 0.0, 0.5004], ["C", 0.1667, 0.1667, 0.5004], ["C", 0.3333, 0.5, 0.5004], ["C", 0.5, 0.8333, 0.5004], ["C", 0.5, 0.3333, 0.5004], ["C", 0.6667, 0.6667, 0.5004], ["C", 0.8333, 0.0, 0.5004], ["C", 0.6667, 0.1667, 0.5004], ["C", 0.8333, 0.5, 0.5004], ["C", 0.0, 0.8333, 0.5004], ["C", 0.0, 0.3333, 0.5004], ["Si", 0.1667, 0.6667, 0.4569], ["Si", 0.3333, 0.0, 0.4569], ["Si", 0.1667, 0.1667, 0.4569], ["Si", 0.3333, 0.5, 0.4569], ["Si", 0.5, 0.8333, 0.4569], ["Si", 0.5, 0.3333, 0.4569], ["Si", 0.6667, 0.6667, 0.4569], ["Si", 0.8333, 0.0, 0.4569], ["Si", 0.6667, 0.1667, 0.4569], ["Si", 0.8333, 0.5, 0.4569], ["Si", 0.0, 0.8333, 0.4569], ["Si", 0.0, 0.3333, 0.4569], ["C", 1.0, 0.5, 0.4426], ["C", 0.1667, 0.8333, 0.4426], ["C", 0.0, 0.0, 0.4426], ["C", 0.1667, 0.3333, 0.4426], ["C", 0.3333, 0.6667, 0.4426], ["C", 0.3333, 0.1667, 0.4426], ["C", 0.5, 0.5, 0.4426], ["C", 0.6667, 0.8333, 0.4426], ["C", 0.5, 1.0, 0.4426], ["C", 0.6667, 0.3333, 0.4426], ["C", 0.8333, 0.6667, 0.4426], ["C", 0.8333, 0.1667, 0.4426], ["Si", 1.0, 0.5, 0.399], ["Si", 0.1667, 0.8333, 0.399], ["Si", 0.0, 0.0, 0.399], ["Si", 0.1667, 0.3333, 0.399], ["Si", 0.3333, 0.6667, 0.399], ["Si", 0.3333, 0.1667, 0.399], ["Si", 0.5, 0.5, 0.399], ["Si", 0.6667, 0.8333, 0.399], ["Si", 0.5, 1.0, 0.399], ["Si", 0.6667, 0.3333, 0.399], ["Si", 0.8333, 0.6667, 0.399], ["Si", 0.8333, 0.1667, 0.399], ["C", 0.1667, 0.6667, 0.3845], ["C", 0.3333, 0.0, 0.3845], ["C", 0.1667, 0.1667, 0.3845], ["C", 0.3333, 0.5, 0.3845], ["C", 0.5, 0.8333, 0.3845], ["C", 0.5, 0.3333, 0.3845], ["C", 0.6667, 0.6667, 0.3845], ["C", 0.8333, 0.0, 0.3845], ["C", 0.6667, 0.1667, 0.3845], ["C", 0.8333, 0.5, 0.3845], ["C", 0.0, 0.8333, 0.3845], ["C", 0.0, 0.3333, 0.3845], ["H", 0.1667, 0.6667, 0.3598], ["H", 0.3333, 0.0, 0.3598], ["H", 0.1667, 0.1667, 0.3598], ["H", 0.3333, 0.5, 0.3598], ["H", 0.5, 0.8333, 0.3598], ["H", 0.5, 0.3333, 0.3598], ["H", 0.6667, 0.6667, 0.3598], ["H", 0.8333, 0.0, 0.3598], ["H", 0.6667, 0.1667, 0.3598], ["H", 0.8333, 0.5, 0.3598], ["H", 0.0, 0.8333, 0.3598], ["H", 0.0, 0.3333, 0.3598], ["Si", 0.0093, 0.5002, 0.9976], ["Si", 0.171, 0.8367, 0.0011], ["Si", 0.9957, 0.9966, 0.0], ["Si", 0.1645, 0.3258, 0.9993], ["Si", 0.3388, 0.6722, 0.9996], ["Si", 0.331, 0.1653, 0.0021], ["Si", 0.4995, 0.5017, 0.9999], ["Si", 0.6671, 0.8304, 0.9983], ["Si", 0.5013, 0.9996, 0.001], ["Si", 0.6614, 0.3315, 0.0005], ["Si", 0.8395, 0.6663, 0.0002], ["Si", 0.8273, 0.1685, 0.9992], ["C", 0.1683, 0.6682, 0.0137], ["C", 0.3344, 0.0007, 0.0157], ["C", 0.1641, 0.163, 0.015], ["C", 0.33, 0.498, 0.0137], ["C", 0.5041, 0.8343, 0.0152], ["C", 0.4975, 0.3339, 0.0149], ["C", 0.6707, 0.6658, 0.0141], ["C", 0.8313, 0.0017, 0.0134], ["C", 0.6656, 0.1687, 0.0155], ["C", 0.8365, 0.4972, 0.0122], ["C", 0.0018, 0.833, 0.0149], ["C", 0.0001, 0.3313, 0.013], ["Si", 0.1668, 0.6668, 0.0575], ["Si", 0.3334, 0.9999, 0.0586], ["Si", 0.1659, 0.166, 0.0582], ["Si", 0.3323, 0.4994, 0.0574], ["Si", 0.5013, 0.8335, 0.0579], ["Si", 0.4994, 0.3335, 0.0582], ["Si", 0.6675, 0.6667, 0.0576], ["Si", 0.8324, 0.0004, 0.0573], ["Si", 0.6665, 0.1668, 0.0583], ["Si", 0.8341, 0.4992, 0.0572], ["Si", 0.0002, 0.8333, 0.0582], ["Si", 1.0, 0.3329, 0.0573], ["C", 0.1667, 0.5, 0.0723], ["C", 0.3333, 0.8333, 0.0723], ["C", 0.1667, 1.0, 0.0723], ["C", 0.3333, 0.3333, 0.0723], ["C", 0.5, 0.6667, 0.0723], ["C", 0.5, 0.1667, 0.0723], ["C", 0.6667, 0.5, 0.0723], ["C", 0.8333, 0.8333, 0.0723], ["C", 0.6667, 1.0, 0.0723], ["C", 0.8333, 0.3333, 0.0723], ["C", 0.0, 0.6667, 0.0723], ["C", 0.0, 0.1667, 0.0723], ["Si", 0.1667, 0.5, 0.1159], ["Si", 0.3333, 0.8333, 0.1159], ["Si", 0.1667, 1.0, 0.1159], ["Si", 0.3333, 0.3333, 0.1159], ["Si", 0.5, 0.6667, 0.1159], ["Si", 0.5, 0.1667, 0.1159], ["Si", 0.6667, 0.5, 0.1159], ["Si", 0.8333, 0.8333, 0.1159], ["Si", 0.6667, 1.0, 0.1159], ["Si", 0.8333, 0.3333, 0.1159], ["Si", 0.0, 0.6667, 0.1159], ["Si", 0.0, 0.1667, 0.1159], ["C", 0.1667, 0.6667, 0.1304], ["C", 0.3333, 0.0, 0.1304], ["C", 0.1667, 0.1667, 0.1304], ["C", 0.3333, 0.5, 0.1304], ["C", 0.5, 0.8333, 0.1304], ["C", 0.5, 0.3333, 0.1304], ["C", 0.6667, 0.6667, 0.1304], ["C", 0.8333, 0.0, 0.1304], ["C", 0.6667, 0.1667, 0.1304], ["C", 0.8333, 0.5, 0.1304], ["C", 0.0, 0.8333, 0.1304], ["C", 0.0, 0.3333, 0.1304], ["Si", 0.1667, 0.6667, 0.1739], ["Si", 0.3333, 0.0, 0.1739], ["Si", 0.1667, 0.1667, 0.1739], ["Si", 0.3333, 0.5, 0.1739], ["Si", 0.5, 0.8333, 0.1739], ["Si", 0.5, 0.3333, 0.1739], ["Si", 0.6667, 0.6667, 0.1739], ["Si", 0.8333, 0.0, 0.1739], ["Si", 0.6667, 0.1667, 0.1739], ["Si", 0.8333, 0.5, 0.1739], ["Si", 0.0, 0.8333, 0.1739], ["Si", 0.0, 0.3333, 0.1739], ["C", 1.0, 0.5, 0.1882], ["C", 0.1667, 0.8333, 0.1882], ["C", 0.0, 0.0, 0.1882], ["C", 0.1667, 0.3333, 0.1882], ["C", 0.3333, 0.6667, 0.1882], ["C", 0.3333, 0.1667, 0.1882], ["C", 0.5, 0.5, 0.1882], ["C", 0.6667, 0.8333, 0.1882], ["C", 0.5, 1.0, 0.1882], ["C", 0.6667, 0.3333, 0.1882], ["C", 0.8333, 0.6667, 0.1882], ["C", 0.8333, 0.1667, 0.1882], ["Si", 1.0, 0.5, 0.2318], ["Si", 0.1667, 0.8333, 0.2318], ["Si", 0.0, 0.0, 0.2318], ["Si", 0.1667, 0.3333, 0.2318], ["Si", 0.3333, 0.6667, 0.2318], ["Si", 0.3333, 0.1667, 0.2318], ["Si", 0.5, 0.5, 0.2318], ["Si", 0.6667, 0.8333, 0.2318], ["Si", 0.5, 1.0, 0.2318], ["Si", 0.6667, 0.3333, 0.2318], ["Si", 0.8333, 0.6667, 0.2318], ["Si", 0.8333, 0.1667, 0.2318], ["C", 0.1667, 0.6667, 0.2464], ["C", 0.3333, 0.0, 0.2464], ["C", 0.1667, 0.1667, 0.2464], ["C", 0.3333, 0.5, 0.2464], ["C", 0.5, 0.8333, 0.2464], ["C", 0.5, 0.3333, 0.2464], ["C", 0.6667, 0.6667, 0.2464], ["C", 0.8333, 0.0, 0.2464], ["C", 0.6667, 0.1667, 0.2464], ["C", 0.8333, 0.5, 0.2464], ["C", 0.0, 0.8333, 0.2464], ["C", 0.0, 0.3333, 0.2464], ["H", 0.1667, 0.6667, 0.271], ["H", 0.3333, 0.0, 0.271], ["H", 0.1667, 0.1667, 0.271], ["H", 0.3333, 0.5, 0.271], ["H", 0.5, 0.8333, 0.271], ["H", 0.5, 0.3333, 0.271], ["H", 0.6667, 0.6667, 0.271], ["H", 0.8333, 0.0, 0.271], ["H", 0.6667, 0.1667, 0.271], ["H", 0.8333, 0.5, 0.271], ["H", 0.0, 0.8333, 0.271], ["H", 0.0, 0.3333, 0.271], ["O", 0.7961, 0.4488, 0.8127], ["Be", 0.1409, 0.3634, 0.9302], ["Be", 0.6828, 0.1948, 0.8711], ["Be", 0.0208, 0.1475, 0.7326], ["O", 0.0226, 0.5044, 0.6685], ["Be", 0.3708, 0.6452, 0.7345], ["O", 0.5166, 0.0586, 0.8624], ["Be", 0.6595, 0.3506, 0.8325], ["O", 0.8745, 0.6822, 0.9618], ["Be", 0.0341, 0.0665, 0.8408], ["Be", 0.4812, 0.3075, 0.6848], ["O", 0.9431, 0.6503, 0.867], ["O", 0.0197, 0.109, 0.7685], ["Be", 0.9878, 0.789, 0.8483], ["O", 0.8399, 0.4462, 0.7117], ["Be", 0.8151, 0.5909, 0.9309], ["O", 0.0357, 0.9403, 0.861], ["N", 0.3348, 0.1605, 0.6714], ["O", 0.2003, 0.3639, 0.6692], ["Be", 0.9603, 0.4268, 0.9298], ["O", 0.5215, 0.8944, 0.8174], ["Be", 0.1802, 0.8509, 0.8044], ["O", 0.8286, 0.6649, 0.6668], ["Be", 0.1741, 0.3551, 0.7078], ["O", 0.3191, 0.505, 0.716], ["O", 0.9281, 0.2771, 0.7915], ["O", 0.4395, 0.8106, 0.7241], ["Be", 0.9432, 0.571, 0.8307], ["O", 0.4787, 0.3372, 0.7195], ["Be", 0.3338, 0.168, 0.911], ["Be", 0.8405, 0.0777, 0.8464], ["N", 0.004, 0.31, 0.7233], ["O", 0.6995, 0.9295, 0.8609], ["Be", 0.4037, 0.9269, 0.7373], ["O", 0.7618, 0.1714, 0.8408], ["Be", 0.0315, 0.3324, 0.8716], ["Be", 0.7675, 0.5179, 0.6906], ["N", 0.6652, 0.1756, 0.9103], ["Be", 0.1708, 0.1681, 0.784], ["O", 0.2503, 0.751, 0.7999], ["O", 0.7983, 0.1775, 0.9616], ["Be", 0.4997, 0.0165, 0.9018], ["Be", 0.4381, 0.5383, 0.7839], ["Be", 0.229, 0.6269, 0.7795], ["O", 0.8876, 0.6099, 0.76], ["Be", 0.2562, 0.3472, 0.8328], ["O", 0.6936, 0.1573, 0.719], ["O", 0.3193, 0.1535, 0.9631], ["N", 0.2789, 0.5068, 0.9178], ["N", 0.3589, 0.6873, 0.9611], ["N", 0.6718, 0.8216, 0.9586], ["O", 0.0784, 0.5242, 0.767], ["Be", 0.232, 0.6188, 0.9354], ["Be", 0.874, 0.4774, 0.8753], ["N", 0.4854, 0.9908, 0.6731], ["Be", 0.637, 0.1642, 0.9493], ["Be", 0.6656, 0.663, 0.6815], ["O", 0.1214, 0.6627, 0.7172], ["Be", 0.1695, 0.1195, 0.685], ["Be", 0.7808, 0.9293, 0.7488], ["Be", 0.4274, 0.824, 0.6882], ["O", 0.2862, 0.9922, 0.8237], ["Be", 0.3605, 0.7843, 0.8256], ["O", 0.6604, 0.6988, 0.8227], ["Be", 0.3469, 0.75, 0.8903], ["O", 0.1783, 0.1989, 0.7172], ["O", 0.6699, 0.2973, 0.7615], ["O", 0.0406, 0.5019, 0.9599], ["N", 0.8813, 0.9975, 0.8174], ["Be", 0.0118, 0.5876, 0.7442], ["O", 0.2042, 0.4126, 0.8595], ["Be", 0.4892, 0.3873, 0.8004], ["Be", 0.6904, 0.6784, 0.7875], ["O", 0.1829, 0.1815, 0.8209], ["Be", 0.9707, 0.1447, 0.9002], ["Be", 0.4955, 0.8474, 0.9455], ["O", 0.4886, 0.5435, 0.8738], ["N", 0.3228, 0.6739, 0.67], ["N", 0.485, 0.3206, 0.91], ["Be", 0.234, 0.0052, 0.7538], ["Be", 0.8143, 0.172, 0.9243], ["Be", 0.329, 0.2355, 0.7347], ["Be", 0.1582, 0.6572, 0.6818], ["O", 0.1342, 0.8044, 0.6678], ["O", 0.9989, 0.7323, 0.8158], ["O", 0.0451, 0.8293, 0.9144], ["Be", 0.0122, 0.8438, 0.9508], ["N", 0.2898, 0.9672, 0.7225], ["Be", 0.638, 0.6595, 0.9459], ["Be", 0.7488, 0.4667, 0.7777], ["Be", 0.6154, 0.2953, 0.901], ["N", 0.8141, 0.8086, 0.7658], ["N", 0.9849, 0.3024, 0.9114], ["Be", 0.7199, 0.3126, 0.7274], ["Be", 0.4377, 0.0904, 0.8364], ["O", 0.7019, 0.3588, 0.868], ["Be", 0.3592, 0.0268, 0.9525], ["Be", 0.9688, 0.424, 0.7008], ["Be", 0.0272, 0.6791, 0.8992], ["O", 0.1791, 0.8632, 0.9623], ["Be", 0.556, 0.4908, 0.8985], ["O", 0.6339, 0.3177, 0.9624], ["O", 0.9825, 0.8057, 0.7154], ["Be", 0.5008, 0.1915, 0.7775], ["Be", 0.1683, 0.5405, 0.8519], ["Be", 0.884, 0.3265, 0.8222], ["N", 0.4968, 0.0066, 0.9619], ["N", 0.504, 0.2458, 0.8157], ["Be", 0.079, 0.9679, 0.8948], ["Be", 0.7371, 0.8568, 0.8327], ["O", 0.1938, 0.7124, 0.9101], ["Be", 0.5768, 0.4852, 0.736], ["Be", 0.0046, 0.3625, 0.7611], ["Be", 0.2057, 0.855, 0.9241], ["N", 0.9937, 0.9862, 0.9602], ["Be", 0.9282, 0.9477, 0.786], ["N", 0.5014, 0.5037, 0.9603], ["O", 0.6949, 0.6092, 0.9168], ["O", 0.5043, 0.5346, 0.6677], ["N", 0.0071, 0.9939, 0.6701], ["Be", 0.8824, 0.1154, 0.7903], ["N", 0.9901, 0.4502, 0.8499], ["Be", 0.5136, 0.3609, 0.9467], ["O", 0.8594, 0.0205, 0.7195], ["Be", 0.1464, 0.1348, 0.9488], ["O", 0.1141, 0.891, 0.7745], ["Be", 0.6505, 0.0879, 0.6853], ["N", 0.809, 0.1256, 0.6715], ["O", 0.3692, 0.6217, 0.77], ["Be", 0.8296, 0.9455, 0.9461], ["O", 0.8976, 0.5178, 0.9136], ["Be", 0.662, 0.915, 0.8964], ["Be", 0.9651, 0.7523, 0.7805], ["N", 0.5888, 0.511, 0.7734], ["O", 0.4972, 0.0294, 0.7664], ["Be", 0.8546, 0.1688, 0.7082], ["O", 0.3022, 0.6958, 0.8559], ["O", 0.3392, 0.015, 0.915], ["O", 0.697, 0.6022, 0.7138], ["N", 0.4982, 0.8611, 0.9068], ["Be", 0.9837, 0.8286, 0.6807], ["Be", 0.1348, 0.8172, 0.7153], ["O", 0.7216, 0.021, 0.7694], ["Be", 0.518, 0.5743, 0.839], ["O", 0.6971, 0.8234, 0.6698], ["Be", 0.3441, 0.5314, 0.6806], ["Be", 0.3601, 0.0307, 0.6885], ["Be", 0.3155, 0.1424, 0.8101], ["Be", 0.6617, 0.1252, 0.7542], ["Be", 0.3307, 0.4897, 0.8848], ["Be", 0.8446, 0.7166, 0.736], ["O", 0.8215, 0.0181, 0.9145], ["O", 0.6441, 0.368, 0.6699], ["O", 0.9866, 0.1599, 0.8646], ["O", 0.1563, 0.2898, 0.9611], ["Be", 0.5658, 0.9517, 0.7855], ["N", 0.398, 0.4549, 0.8157], ["Be", 0.3857, 0.5564, 0.947], ["N", 0.3165, 0.1718, 0.7698], ["Be", 0.6053, 0.994, 0.8447], ["Be", 0.8486, 0.9855, 0.6822], ["O", 0.1604, 0.1231, 0.911]]}, "definitions": "The barrier for holes is the channel's valence edge less the insulator's, and that for electrons is the insulator's conduction edge less the channel's. By our own rule, the glass's valence edge passes over one filled level for every 20 anions, which in oxides usually puts it 0.2 to 0.7 eV under the highest, and with nitrogen can put it further. Its conduction edge passes over up to as many empty levels that are spread over fewer than ten atoms.", "run_times": ["r²SCAN and HSE06 on the channel's crystal (8 atoms): 8 s on 16 vCPUs (Intel Xeon).", "melt, quench and vibrations of the glass with PET-MAD, 6 runs (161 atoms): 1,662 to 3,516 s each on 4 vCPUs (AMD EPYC, Intel Xeon).", "r²SCAN relaxation of the glass in the DFT code, 6 runs (161 atoms): 75 to 212 s each on 16 vCPUs (AMD EPYC).", "levels of the glass in the DFT code, once with HSE06 and twice with dielectric-dependent PBE0, 6 runs (161 atoms): 147 to 275 s each on 16 vCPUs (AMD EPYC).", "melt and quench of the insulator on the channel with PET-MAD, 10 runs (330 atoms): 1,388 to 2,759 s each on 16 vCPUs (AMD EPYC).", "r²SCAN relaxation of the stack in the DFT code, 10 runs (426 atoms): 173 to 332 s each on 16 vCPUs (Intel Xeon)."]}